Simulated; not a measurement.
{"formula": "LaNiO2(O2)", "space_group": "P-1", "property": "dielectric response", "method": {"name": "r²SCAN+U (U = 2.4 eV on Ni) finite displacements for the vibrations and the Born charges, by forces and Berry phases, and HSE06 perturbation theory for the electronic permittivity, at 0 K, in its magnetic order", "program": "dft", "known_error": "In our tests of this method on magnetic insulators in which HSE06 gave a value, most of them with a U, the electronic permittivity was typically 5% from the measured one (12 crystals, whose mean errors reached 10%), and the static one typically 7% (15, many measured at room temperature, whose mean errors reached 21%)."}, "notes": ["Perturbation theory here doesn't take r²SCAN with spin, so the electronic permittivity is HSE06's, on the same structure.", "The indices and the reflectance, at normal incidence, hold well below the gap and above the vibrations, and the polarisability is by Clausius and Mossotti's relation. A single permittivity is a mean over directions, and the single index and the reflectance follow from the mean electronic permittivity. The principal indices are listed lowest first, and the birefringence is their spread.", "Tensors have x along a and y in the plane of a and b, and a Born tensor is that of the atom at its site's listed position, with a row for each direction of the field. An element's sites are numbered in the structure's order.", "The listed frequencies are harmonic, at Γ and transverse, with each degenerate set given once. Stability away from Γ wasn't calculated.", "The remaining notes are on the crystal's structure and ground state.", "In our tests on oxides, the gap in r²SCAN with a U missed measured ones by 0.5 eV on average, and was about as often too wide as too narrow.", "r²SCAN+U can choose the wrong magnetic order, or give one to a crystal that really has none."], "caution": "Some of these results are doubtful; see the notes after them.", "structure": {"cell": {"a": 3.977, "b": 4.021, "c": 5.732, "alpha": 72.42, "beta": 74.47, "gamma": 63.64}, "sites": [["La", "1a", 0, 0, 0], ["Ni", "1h", 0.5, 0.5, 0.5], ["O", "2i", 0.0032, 0.1676, 0.5211], ["O", "2i", 0.382, 0.3886, 0.8322]], "relaxed_in": "r²SCAN+U (U = 2.4 eV on Ni)", "starting_structure": "a calculated one from the Alexandria database"}, "values": {"static_permittivity": 14.8, "electronic_permittivity": 4.86, "ionic_permittivity": 9.94, "refractive_index": 2.2, "principal_refractive_indices": [1.91, 2.311, 2.363], "birefringence": 0.453, "reflectance_below_the_gap": 0.141, "electronic_polarisability_Å3_per_formula_unit": 10.4, "static_permittivity_tensor": [[14.6, -0.3, 0.8], [-0.3, 16.8, -0.3], [0.8, -0.3, 13.0]], "electronic_permittivity_tensor": [[4.26, -0.89, -0.12], [-0.89, 4.98, -0.11], [-0.12, -0.11, 5.33]], "born_charges_e": [{"site": "La", "mean": 4.33, "tensor": [[4.33, 0.06, 0.33], [0.08, 4.18, -0.18], [-0.05, -0.21, 4.49]]}, {"site": "Ni", "mean": 2.43, "tensor": [[2.05, -0.54, -0.08], [-1.35, 1.77, -0.43], [-0.09, -0.17, 3.46]]}, {"site": "O1", "mean": -1.06, "tensor": [[-1.28, 0.43, -0.32], [0.81, -1.08, 0.15], [-0.21, 0.08, -0.81]]}, {"site": "O2", "mean": -2.32, "tensor": [[-1.91, -0.18, 0.2], [-0.18, -1.89, 0.15], [0.28, 0.11, -3.17]]}], "infrared_active_frequencies_cm-1": [91, 130, 199, 234, 297, 355, 392, 544, 603], "permittivity_that_each_adds": [1.64, 2.61, 1.78, 1.9, 0.38, 0.1, 0.28, 0.46, 0.8], "other_optical_frequencies_cm-1": [245, 312, 423, 555, 625, 877], "highest_polar_longitudinal_frequency_cm-1": 737}, "ground_state": {"method": "r²SCAN+U", "program": "dft", "energy_above_hull_meV_per_atom": 169, "magnetic_order": "antiferromagnetic"}, "notes_on_the_results": {"notes": ["Of the 9.94 that the ions add to the mean permittivity, 2.61 comes from the vibration at 130 cm⁻¹ (kinetic energy 46% La, 30% Ni and 24% O), 1.90 from that at 234 cm⁻¹ (85% O and 12% La) and 1.78 from that at 199 cm⁻¹ (43% La, 35% O and 21% Ni). The lowest vibration that adds 0.1 or more is at 91 cm⁻¹ (39% La, 33% Ni and 28% O), and adds 1.64. The polar vibrations' mean frequency, weighted by what each adds and taken over inverse squares, is 150 cm⁻¹.", "The lowest optical vibration's kinetic energy is 39% La, 33% Ni and 28% O, and the highest one's 100% O.", "Where the gap without exact exchange is narrow or closed, as it is here, HSE06's electronic permittivity can be far off.", "The structure's symmetry forbids piezoelectricity.", "For comparison, the crystal was relaxed again and calculated wholly in PBEsol, with a U of 6.2 eV on Ni. Its volume there is 1.0% smaller. That gives a mean electronic permittivity of 6.64 and a static one of 16.6, with the lowest vibration at 93 cm⁻¹. That relaxation, and any run in PBEsol with phonons or Berry phases, count in this record's times, but not in its values."]}, "run_times": {"this_property": ["r²SCAN+U finite-difference Γ-point phonons with their ground state (12 atoms, 160 k-points, spin-polarised): 18 min on 16 vCPUs (AMD EPYC).", "r²SCAN+U single point with Berry-phase polarisation, 12 runs (12 atoms, 378 k-points, spin-polarised): 94 s to 4.2 min each on 16 vCPUs, summing to 30 min.", "r²SCAN+U single point with Berry-phase polarisation, 7 runs (12 atoms, 378 k-points, spin-polarised): 25 to 27 s each on one H100 GPU, summing to 3.0 min.", "HSE06 single point (12 atoms, 60 k-points, spin-polarised): 6.6 min on 16 vCPUs (Intel Xeon Platinum 8259CL).", "HSE06 DFPT permittivity and Born charges with their ground state (12 atoms, 60 k-points, 96-point k-mesh for the field's response in a reduced basis, 480-point k-mesh for the sum of the electric susceptibility, 12-point k-mesh for the exact exchange in that response, spin-polarised): 18 min on 32 vCPUs (AMD EPYC).", "PBEsol+U single point, 4 runs (12 atoms, spin-polarised): from 7 s (36 k-points, light settings) to 23 s (72 k-points) on 4 vCPUs (AMD EPYC), summing to 51 s.", "PBEsol+U single point, 2 runs (12 atoms, spin-polarised): 16 s (270 k-points) and 22 s (288 k-points) on 16 vCPUs (AMD EPYC).", "PBEsol+U search for the lowest filling of the orbitals, 2 runs (12 atoms, 24 k-points, spin-polarised, light settings): 13 to 39 s each on 4 vCPUs (AMD EPYC).", "PBEsol+U relaxation (12 atoms, 140 k-points, spin-polarised, 7 steps): 24 s on 16 vCPUs (AMD EPYC).", "PBEsol+U single point with band energies, 3 runs (12 atoms, 270 k-points, spin-polarised): from 12 s (bands at 15 k-points) to 27 s (bands at 446 k-points) on 16 vCPUs (AMD EPYC), summing to 56 s.", "PBEsol+U DFPT Γ-point phonons, permittivity and Born charges with their ground state (12 atoms, 160 k-points, 192-point k-mesh for the field's response in a reduced basis, 576-point k-mesh for the sum of the electric susceptibility, spin-polarised): 45 min on 16 vCPUs (AMD EPYC).", "Together these used 37 vCPU-hours and 3.0 min of an H100."]}}